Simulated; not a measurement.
{"formula": "CaAu2ZnGa", "space_group": "I-4m2", "property": "orbital make-up of the electronic states", "method": {"name": "r²SCAN, with Löwdin's projections of the states", "program": "our DFT code", "known_error": "In our tests on 61 crystals, our DFT code and VASP agreed within 0.05 eV on a centre and 1 point on a share nine times in ten, but another choice of orbitals often changes a share by 10 to 60% of itself, and typically moves a centre by 0.1 eV, or by 0.3 for an early metal's d and 0.7 for a metal's p."}, "notes": ["Our DFT code projects the states on free atoms' orbitals, made orthogonal by Löwdin's method, and our own script averages over energy, so counts and shares are approximate.", "A shell's centre is the mean energy of the middle 80% of its filled states, over all its element's atoms, and its marks are the means around their 10% and 90% points. Its count includes its share of the bonds, so a formally empty shell has one too.", "In our tests against measurement (in arXiv:1505.05245 and arXiv:2007.11150), r²SCAN put the d states of Zn and Cd 1.6 to 3.2 eV too high.", "Energies are from the Fermi level, and states are counted down to −12 eV, or −17 for Zn 3d, Ga 4s and Ga 4p. A shell may have gaps between its marks, so its centre is a mean and needn't be a level. Weight in a distant band can pull a mark far out, and the centre too.", "Densities of states are of both spins, and are converged to about 5%, except beside narrow peaks and in dips. Those at the Fermi level are averaged over about 0.1 eV, so beside a steep edge they take in its tail.", "The rest of the states lies in shells that aren't named, such as most elements' outer s, or in no orbital, as between the atoms. Most metals' empty p shells aren't projected on, so their neighbours' counts and shares take in part of that weight.", "The empty d shell of Ca is projected on for the shares, and not for the counts.", "The d shell of Ca is wide enough to take in part of the neighbours' states, so its weight at the Fermi level can be too high.", "These states are calculated without spin–orbit coupling, which would split Au 5d."], "structure": {"cell": {"a": 4.122, "c": 11.877}, "sites": [["Ca", "2a", 0, 0, 0], ["Au", "4e", 0, 0, 0.3849], ["Zn", "2c", 0, 0.5, 0.25], ["Ga", "2d", 0, 0.5, 0.75]], "relaxed_in": "r²SCAN", "starting_structure": "a calculated one from the Alexandria database"}, "values": {"filled_shells": {"Au 5d": {"electrons_per_atom": 9.7, "centre_eV": -5.1, "lower_mark_eV": -6.4, "upper_mark_eV": -3.9}, "Zn 3d": {"electrons_per_atom": 10.0, "centre_eV": -7.66, "lower_mark_eV": -7.8, "upper_mark_eV": -6.7}, "Ga 4s": {"electrons_per_atom": 1.6, "centre_eV": -6.36, "lower_mark_eV": -9.3, "upper_mark_eV": -1.5}, "Ga 4p": {"electrons_per_atom": 2.8, "centre_eV": -3.46, "lower_mark_eV": -7.2, "upper_mark_eV": -0.4}}, "states_at_the_fermi_level_per_eV_per_atom": 0.45, "mean_states_per_eV_per_atom_in_ranges_from_the_fermi_level": {"−1.5 to 0 eV": 0.35, "−0.3 to 0 eV": 0.44, "0 to 0.3 eV": 0.45, "0 to 1.5 eV": 0.41}, "shares_at_the_fermi_level_percent": {"Ga 4p": 29, "Ca 3d": 22, "Au 5d": 8, "Ga 4s": 4, "the rest": 37}, "states_at_the_fermi_level_per_eV_per_atom_of_its_element": {"Ca 3d": 0.49, "Au 5d": 0.092, "Zn 3d": 0.008, "Ga 4s": 0.079, "Ga 4p": 0.66}}, "ground_state": {"method": "r²SCAN", "program": "our DFT code", "energy_above_hull_meV_per_atom": 15, "magnetic_order": "none"}, "notes_on_the_results": {"notes": ["Within 1.5 eV of the Fermi level the density of states, per eV and atom and averaged over about 0.1 eV, is highest (0.46) at +0.45 eV. Within 1.5 eV of the Fermi level it is lowest (0.30) at the upper end of that range."]}, "run_times": {"this_property": ["Our DFT code, r²SCAN single point with density of states, 2 runs (5 atoms, 9×9×9 k-mesh, 17×17×17 k-mesh for the density of states): 68 to 71 s each on 4 vCPUs (AMD EPYC).", "Of these, the runs added for the analysis of the shells (methods run: r²SCAN) used 4.5 vCPU-minutes.", "Of these, the runs added for the analysis of the Fermi level (methods run: r²SCAN) used 4.7 vCPU-minutes.", "A calculation may also rest on runs that weren't added for it."]}}